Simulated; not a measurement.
{"formula": "Sr2Ir2ZnGa", "space_group": "Ibam", "property": "plasma frequency and Fermi velocity", "method": {"name": "r²SCAN", "program": "The DFT code and BoltzTraP2 26.3.1", "known_error": "In our tests on 28 metals, its plasma frequencies missed the measured ones by 13% in the median and were mostly too high, most of all in the magnets Fe and FeSn, at 1.7 and 2.6 times the measured."}, "notes": ["BoltzTraP2 interpolated the bands from 968 irreducible k-points. The sums over the Fermi surface are at 300 K, without spin–orbit coupling. The plasma frequency is Drude's, unscreened. All electrons are taken to have one mean free path λ, which isn't calculated. Correlations that make electrons heavier are left out."], "structure": {"cell": {"a": 6.209, "b": 13.908, "c": 6.222}, "sites": [["Sr", "8j", 0.2467, 0.1696, 0], ["Ir", "8j", 0.2412, 0.4085, 0], ["Zn", "4a", 0, 0, 0.25], ["Ga", "4b", 0.5, 0, 0.25]], "relaxed_in": "r²SCAN", "starting_structure": "a calculated one from the Alexandria database"}, "values": {"plasma_frequency_eV": 3.25, "rms_fermi_velocity_1e5_m_per_s": 6.85, "resistivity_times_mean_free_path_1e-16_ohm_m2": 34.4, "lowest_plasma_frequency_eV": 1.42, "highest_plasma_frequency_eV": 3.89, "resistivity_times_mean_free_path_along_best_axis_1e-16_ohm_m2": 24.9, "resistivity_times_mean_free_path_along_worst_axis_1e-16_ohm_m2": 132}, "ground_state": {"method": "r²SCAN", "program": "dft", "energy_above_hull_meV_per_atom": 73, "magnetic_order": "none"}, "notes_on_the_results": {"notes": ["The plasma frequency is 3.89 eV along c, 3.81 along a and 1.42 along b, with a root mean square of 3.25. On their own k-mesh, these sums have 0.19 states per eV and atom at the Fermi level.", "The resistivity times λ is 24.9 × 10⁻¹⁶ Ω m² along c, 25.4 along a and 132 along b, with a harmonic mean of 34.4."]}, "run_times": {"this_property": ["r²SCAN single point with band energies, 7 runs (12 atoms, 200 k-points): from 11 s (bands at 59 k-points) to 44 s (bands at 968 k-points) on 16 vCPUs, summing to 3.3 min.", "BoltzTraP2, band interpolation and Boltzmann transport, 4 runs (12 atoms, 6 bands): from 3 s (59 irreducible k-points) to 9 s (968 irreducible k-points) on 4 vCPUs (Intel Xeon), summing to 19 s.", "Together these used 55 vCPU-minutes."]}}